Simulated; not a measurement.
{"formula": "VFeGe", "space_group": "C2/m", "property": "orbital make-up of the electronic states", "method": {"name": "r²SCAN, with Löwdin's projections of the states", "program": "our DFT code", "known_error": "In our tests on 61 crystals, our DFT code and VASP agreed within 0.05 eV on a centre and 1 point on a share nine times in ten, but another choice of orbitals often changes a share by 10 to 60% of itself, and typically moves a centre by 0.1 eV, or by 0.3 for an early metal's d and 0.7 for a metal's p."}, "notes": ["Our DFT code projects the states on free atoms' orbitals, made orthogonal by Löwdin's method, and our own script averages over energy, so counts and shares are approximate.", "A shell's centre is the mean energy of the middle 80% of its filled states, over all its element's atoms, and its marks are the means around their 10% and 90% points. Its count includes its share of the bonds, so a formally empty shell has one too.", "Energies are from the Fermi level, and states are counted down to −12 eV, or −17 for V 3d, Ge 4s and Ge 4p. A shell may have gaps between its marks, so its centre is a mean and needn't be a level. Weight in a distant band can pull a mark far out, and the centre too.", "Densities of states are of both spins, and are converged to about 5%, except beside narrow peaks and in dips. Those at the Fermi level are averaged over about 0.1 eV, so beside a steep edge they take in its tail.", "The rest of the states lies in shells that aren't named, such as most elements' outer s, or in no orbital, as between the atoms. Most metals' empty p shells aren't projected on, so their neighbours' counts and shares take in part of that weight.", "The remaining notes are on the crystal's structure and ground state.", "r²SCAN puts the magnetic metals Cr, Fe and Co too low in energy beside many of their compounds, so one that has been made can seem unstable, most of all where that element is among its competing phases.", "r²SCAN can give a metal moments that are too large, or that the real one lacks, and can choose the wrong order."], "caution": "The crystal's structure or ground state is in some doubt; see the notes after the results.", "values": {"filled_shells": {"V 3d": {"electrons_per_atom": 4.0, "centre_eV": -2.08, "lower_mark_eV": -5.0, "upper_mark_eV": -0.5}, "Fe 3d": {"electrons_per_atom": 6.8, "centre_eV": -2.78, "lower_mark_eV": -4.8, "upper_mark_eV": -0.9}, "Ge 4s": {"electrons_per_atom": 1.4, "centre_eV": -10.03, "lower_mark_eV": -11.5, "upper_mark_eV": -6.0}, "Ge 4p": {"electrons_per_atom": 3.2, "centre_eV": -4.29, "lower_mark_eV": -6.7, "upper_mark_eV": -1.6}}, "states_at_the_fermi_level_per_eV_per_atom": 0.6, "mean_states_per_eV_per_atom_in_ranges_from_the_fermi_level": {"−1.5 to 0 eV": 0.78, "−0.3 to 0 eV": 0.52, "0 to 0.3 eV": 0.59, "0 to 1.5 eV": 1.09}, "shares_at_the_fermi_level_percent": {"V 3d": 50, "Fe 3d": 37, "Ge 4p": 7, "Ge 4s": 1, "the rest": 5}, "states_at_the_fermi_level_per_eV_per_atom_of_its_element": {"V 3d": 0.91, "Fe 3d": 0.68, "Ge 4s": 0.015, "Ge 4p": 0.12}}, "structure": {"cell": {"a": 7.123, "b": 4.153, "c": 5.243, "beta": 90.82}, "sites": [["V", "2a", 0, 0, 0], ["V", "2c", 0, 0, 0.5], ["Fe", "4i", 0.324, 0, 0.2042], ["Ge", "4i", 0.3385, 0, 0.7252]], "relaxed_in": "r²SCAN", "starting_structure": "a calculated one from the Open Quantum Materials Database"}, "ground_state": {"method": "r²SCAN", "program": "our DFT code", "energy_above_hull_meV_per_atom": 103, "magnetic_order": "antiferromagnetic"}, "notes_on_the_results": {"notes": ["Within 1.5 eV of the Fermi level the density of states, per eV and atom and averaged over about 0.1 eV, is highest (1.40) at +1.10 eV. Within 1.5 eV of the Fermi level it is lowest (0.48) at −0.30 eV.", "The remaining notes are on the crystal's structure and ground state.", "The crystal's relaxation began in space group P6_3/mmc with 6 atoms in the primitive cell, and didn't keep that symmetry.", "Another structure of this formula, one built by analogy with a form of VNiGe, in space group Pnma, lies 51 meV per atom below the crystal.", "Against the structure on which the magnetic orders were first compared, the lowest one's relaxation strains the crystal by up to 1.3% and shifts atoms by up to 0.25 Å."]}, "run_times": {"this_property": ["Our DFT code, r²SCAN single point with density of states (12 atoms, 10×10×10 k-mesh, 18×18×18 k-mesh for the density of states, spin-polarised): 4.7 min on 16 vCPUs (Intel Xeon)."]}}